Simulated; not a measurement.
{"formula": "DyBi2O4Cl", "space_group": "P4/mmm", "property": "orbital make-up of the electronic states", "method": {"name": "r²SCAN, with Löwdin's projections of the states", "program": "our DFT code", "known_error": "In our tests on 61 crystals, our DFT code and VASP agreed within 0.05 eV on a centre and 1 point on a share nine times in ten, but another choice of orbitals often changes a share by 10 to 60% of itself, and typically moves a centre by 0.1 eV, or by 0.3 for an early metal's d and 0.7 for a metal's p."}, "notes": ["Our DFT code projects the states on free atoms' orbitals, made orthogonal by Löwdin's method, and our own script averages over energy, so counts and shares are approximate.", "A shell's centre is the mean energy of the middle 80% of its filled states, over all its element's atoms, and its marks are the means around their 10% and 90% points. Its count includes its share of the bonds, so a formally empty shell has one too.", "What a shell has below the lowest energy that is counted, as in the 2s bands of N, O and F, is left out, so its count can be short.", "Energies are from the valence-band top, and states are counted down to −12 eV, or −17 for Bi 6s. A shell may have gaps between its marks, so its centre is a mean and needn't be a level. Weight in a distant band can pull a mark far out, and the centre too.", "The shares of the highest filled and the lowest empty state are means over any states that are degenerate with them. Those within 0.3 eV can differ, since a flatter band nearby can outweigh that state.", "The rest of the states lies in shells that aren't named, such as most elements' outer s, or in no orbital, as between the atoms. Most metals' empty p shells aren't projected on, so their neighbours' counts and shares take in part of that weight.", "The d shell of Dy is wide enough to take in part of the neighbours' states, so its weight in the filled states can be too high.", "These states are calculated without spin–orbit coupling, which would split Bi 6p.", "The remaining notes are on the crystal's structure and ground state.", "Dy is calculated as trivalent, with its 4f electrons held in the core, so their moment and levels are left out. Its PAW file is pslibrary's, regenerated with an added f projector that was set by agreement with VASP.", "The gap in r²SCAN is typically 20 to 30% too narrow, by our tests.", "With spin–orbit coupling a gap in r²SCAN is usually too narrow, so it needn't be nearer the real one than the gap without.", "The ground state's values with spin–orbit coupling are our DFT code's without it, plus the changes that VASP finds in r²SCAN, since our DFT code can't add it with our PAW files that hold 4f electrons in the core."], "caution": "The crystal's structure or ground state is in some doubt; see the notes after the results.", "values": {"filled_shells": {"Dy 5d": {"electrons_per_atom": 1.1, "centre_eV": -2.91, "lower_mark_eV": -4.8, "upper_mark_eV": -1.1}, "Bi 6s": {"electrons_per_atom": 1.7, "centre_eV": -8.14, "lower_mark_eV": -9.9, "upper_mark_eV": -1.2}, "Bi 6p": {"electrons_per_atom": 1.4, "centre_eV": -3.37, "lower_mark_eV": -4.6, "upper_mark_eV": -1.1}, "O 2p": {"electrons_per_atom": 5.0, "centre_eV": -2.27, "lower_mark_eV": -4.8, "upper_mark_eV": -0.7}, "Cl 3p": {"electrons_per_atom": 5.6, "centre_eV": -1.98, "lower_mark_eV": -3.6, "upper_mark_eV": -1.1}}, "shares_within_0.3_eV_of_the_valence_band_top_percent": {"O 2p": 65, "Cl 3p": 13, "Bi 6s": 12, "Bi 6p": 8, "Dy 5d": 1, "the rest": 2}, "shares_within_0.3_eV_of_the_conduction_band_bottom_percent": {"Bi 6p": 73, "Bi 6s": 4, "Dy 5d": 3, "O 2p": 3, "Cl 3p": 1, "the rest": 16}, "shares_of_the_highest_filled_state_percent": {"O 2p": 50, "Cl 3p": 25, "Bi 6s": 13, "Bi 6p": 10, "Dy 5d": 1, "the rest": 1}, "shares_of_the_lowest_empty_state_percent": {"Bi 6p": 76, "Bi 6s": 4, "Dy 5d": 3, "the rest": 17}}, "structure": {"cell": {"a": 3.858, "c": 8.976}, "sites": [["Dy", "1a", 0, 0, 0], ["Bi", "2h", 0.5, 0.5, 0.2771], ["O", "4i", 0, 0.5, 0.1534], ["Cl", "1b", 0, 0, 0.5]], "relaxed_in": "r²SCAN", "starting_structure": "a measured one from the Crystallography Open Database"}, "ground_state": {"method": "r²SCAN", "program": "our DFT code", "energy_above_hull_meV_per_atom": 0, "magnetic_order_without_4f_moments": "none"}, "notes_on_the_results": {"notes": ["The remaining notes are on the crystal's structure and ground state.", "The ground state's band edges weren't searched for again with spin–orbit coupling, so its gap with that may be too wide."]}, "run_times": {"this_property": ["Our DFT code, r²SCAN single point with density of states (8 atoms, 147 k-points, 1,372-point k-mesh for the density of states): 7 s on 16 vCPUs (AMD EPYC)."]}}